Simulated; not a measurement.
{"series": "Rh through openings in monolayer 1H-WS₂", "what_changes": "the opening", "about": "These values are gathered from the members' own records, and the series may have further members that aren't given here. A pair of members is compared in the methods that have both. The methods disagree on it if two put it in opposite orders, each by more than any stated margin, and it's otherwise too close to tell if one is within that margin. Signs are counted likewise. A percentage is null where the mean size is within the margin. Agreement between methods doesn't show that they're right.", "quantities": [{"quantity": "the barrier for one neutral atom to pass through, from where it lands on the upper face (0 where it falls into the opening; a low one can hide a deep trap, as it leaves out the energy to get away), in eV", "methods_and_checks": ["Plane-wave PAW DFT in our DFT code, on a neutral, free-standing sheet. r²SCAN+rVV10 (in TaS₂ and NbS₂, rev-vdW-DF2) relaxed the minima and paths, which the learned potential PET-MAD-S 1.6 proposed, and the other functionals are single points at its structures. The barriers are unchecked, as we found no measured one for a metal's passage through a known opening. Against related measurements, mostly on supported sheets or bulk crystals, r²SCAN+rVV10 missed two of our marks. Taking a top under the free atom's energy plus 0.3 eV as passable, it gave 4 of 5 reported outcomes (3 of them inferred with DFT's help), but not the only one that was blocked, Au at bilayer silica. For K on graphene it gave a binding 46% (0.46 eV) stronger, and a height just over 7% lower, than those on graphite, against marks of 25% and 7%. It met our marks on 6 bond lengths in graphene's holes (1.2% off on average; 4 are EXAFS fits of N-doped carbon powders) and on adatoms' sites and magnetism (5 of 6 right, but not Co's site). The search can miss a lower path or minimum. A second one, with other random starts and twice the effort, moved 5 of 58 random cases' barriers by over 0.1 eV: one down by 0.4 eV (53%), and four up by 8 to 14%. Another learned potential led DFT to a barrier over 0.1 eV lower in 2 of 27 (by 4 to 5%), and to such a deeper minimum in 1 of 28 (by 7% of its binding). Cells about twice as large moved 10 barriers by 0.05 eV on average (1.5% of their mean, but 45% of the smallest), and their binding energies by up to 7%, though the cases that depend most on the k-mesh weren't among them. In 4 cases VASP, on the same structures, differed by up to 0.02 eV in the barrier (at most 8%) and up to 0.13 eV in the binding energy (29% of that one)."], "members": [{"member": "O in place of one S of the upper face", "r²SCAN+rVV10": 4.48, "HSE06+rVV10": 4.4, "rev-vdW-DF2": 4.39, "RPBE": 4.87}, {"member": "no defect", "r²SCAN+rVV10": 4.67, "HSE06+rVV10": 4.65, "rev-vdW-DF2": 4.63, "RPBE": 5.12}, {"member": "one S vacancy in the upper face", "r²SCAN+rVV10": 5.66, "HSE06+rVV10": 5.93, "rev-vdW-DF2": 5.45, "RPBE": 5.74}, {"member": "one W vacancy", "note": "From above the atom can stop at a height of 2.3 Å, but a way that never rises more than 0.1 eV above that leads on to a minimum that is 3.73 eV lower, in r²SCAN+rVV10 on the coarser k-mesh. So that minimum is taken as the landing. In r²SCAN+rVV10 the opening holds the atom 6.2 eV more tightly than the perfect sheet does, so getting away costs more than passing.", "r²SCAN+rVV10": 0.18, "HSE06+rVV10": 0.19, "rev-vdW-DF2": 0.17, "RPBE": 0.18}, {"member": "two S vacancies, one in each face and as close as they can be", "r²SCAN+rVV10": 3.24, "HSE06+rVV10": 3.43, "rev-vdW-DF2": 3.21, "RPBE": 3.67}, {"member": "two neighbouring S vacancies in the upper face", "r²SCAN+rVV10": 3.9, "HSE06+rVV10": 3.95, "rev-vdW-DF2": 3.83, "RPBE": 4.22}, {"member": "a vacancy of one W and three of its S neighbours (cut from the upper face)", "note": "The lowest drop from below turned the rebuilt opening over, by moving one of its atoms across the sheet. The guest can pass without that, so the lower landing is taken instead as another drop's minimum, which is 0.03 eV higher in r²SCAN+rVV10 on the coarser k-mesh. In r²SCAN+rVV10 the opening holds the atom 4.0 eV more tightly than the perfect sheet does, so getting away costs more than passing.", "r²SCAN+rVV10": 0.07, "HSE06+rVV10": 0.11, "rev-vdW-DF2": 0.02, "RPBE": 0.0}, {"member": "two neighbouring empty S columns", "r²SCAN+rVV10": 2.06, "HSE06+rVV10": 2.26, "rev-vdW-DF2": 2.06, "RPBE": 2.52}, {"member": "a vacancy of one W and all its six S neighbours", "note": "From above the atom relaxes as far as it does from below, so no barrier was found on the way in. What holds it back is the depth of its minimum. In r²SCAN+rVV10 the opening holds the atom 4.3 eV more tightly than the perfect sheet does, so getting away costs more than passing. ", "r²SCAN+rVV10": 0.0}], "agreement": {"margin": 0.1, "all methods": {"on_each_member's_sign": {"agree": 7, "disagree": 0, "too_close_to_tell": 1}, "on_each_pair's_order": {"agree": 27, "disagree": 0, "too_close_to_tell": 1}}, "HSE06+rVV10 against r²SCAN+rVV10": {"on_each_member's_sign": {"agree": 7, "disagree": 0, "too_close_to_tell": 1}, "on_each_pair's_order": {"agree": 27, "disagree": 0, "too_close_to_tell": 1}, "mean_difference": 0.0825, "mean_absolute_difference_as_percent_of_the_mean_size": 3.5, "mean_absolute_difference_in_changes_between_members_as_percent_of_their_mean_size": 5.9}, "rev-vdW-DF2 against r²SCAN+rVV10": {"on_each_member's_sign": {"agree": 7, "disagree": 0, "too_close_to_tell": 1}, "on_each_pair's_order": {"agree": 28, "disagree": 0}, "mean_difference": -0.0625, "mean_absolute_difference_as_percent_of_the_mean_size": 2.1, "mean_absolute_difference_in_changes_between_members_as_percent_of_their_mean_size": 2.9}, "RPBE against r²SCAN+rVV10": {"on_each_member's_sign": {"agree": 7, "disagree": 0, "too_close_to_tell": 1}, "on_each_pair's_order": {"agree": 28, "disagree": 0}, "mean_difference": 0.257, "mean_absolute_difference_as_percent_of_the_mean_size": 9.1, "mean_absolute_difference_in_changes_between_members_as_percent_of_their_mean_size": 10.2}}}, {"quantity": "the atom's binding energy in the deepest minimum that was found at the opening with the sheet's atoms in their places, from the free atom (positive where it binds), in eV", "methods_and_checks": ["Plane-wave PAW DFT in our DFT code, on a neutral, free-standing sheet. r²SCAN+rVV10 (in TaS₂ and NbS₂, rev-vdW-DF2) relaxed the minima and paths, which the learned potential PET-MAD-S 1.6 proposed, and the other functionals are single points at its structures. The barriers are unchecked, as we found no measured one for a metal's passage through a known opening. Against related measurements, mostly on supported sheets or bulk crystals, r²SCAN+rVV10 missed two of our marks. Taking a top under the free atom's energy plus 0.3 eV as passable, it gave 4 of 5 reported outcomes (3 of them inferred with DFT's help), but not the only one that was blocked, Au at bilayer silica. For K on graphene it gave a binding 46% (0.46 eV) stronger, and a height just over 7% lower, than those on graphite, against marks of 25% and 7%. It met our marks on 6 bond lengths in graphene's holes (1.2% off on average; 4 are EXAFS fits of N-doped carbon powders) and on adatoms' sites and magnetism (5 of 6 right, but not Co's site). The search can miss a lower path or minimum. A second one, with other random starts and twice the effort, moved 5 of 58 random cases' barriers by over 0.1 eV: one down by 0.4 eV (53%), and four up by 8 to 14%. Another learned potential led DFT to a barrier over 0.1 eV lower in 2 of 27 (by 4 to 5%), and to such a deeper minimum in 1 of 28 (by 7% of its binding). Cells about twice as large moved 10 barriers by 0.05 eV on average (1.5% of their mean, but 45% of the smallest), and their binding energies by up to 7%, though the cases that depend most on the k-mesh weren't among them. In 4 cases VASP, on the same structures, differed by up to 0.02 eV in the barrier (at most 8%) and up to 0.13 eV in the binding energy (29% of that one)."], "members": [{"member": "O in place of one S of the upper face", "r²SCAN+rVV10": 2.68, "HSE06+rVV10": 2.38, "rev-vdW-DF2": 2.99, "RPBE": 2.06}, {"member": "no defect", "r²SCAN+rVV10": 2.67, "HSE06+rVV10": 2.38, "rev-vdW-DF2": 2.99, "RPBE": 2.05}, {"member": "one S vacancy in the upper face", "r²SCAN+rVV10": 4.77, "HSE06+rVV10": 4.58, "rev-vdW-DF2": 5.01, "RPBE": 3.91}, {"member": "one W vacancy", "r²SCAN+rVV10": 8.84, "HSE06+rVV10": 8.92, "rev-vdW-DF2": 8.9, "RPBE": 7.63}, {"member": "two S vacancies, one in each face and as close as they can be", "r²SCAN+rVV10": 4.58, "HSE06+rVV10": 4.41, "rev-vdW-DF2": 4.83, "RPBE": 3.77}, {"member": "two neighbouring S vacancies in the upper face", "r²SCAN+rVV10": 4.95, "HSE06+rVV10": 4.69, "rev-vdW-DF2": 5.21, "RPBE": 4.15}, {"member": "a vacancy of one W and three of its S neighbours (cut from the upper face)", "r²SCAN+rVV10": 6.72, "HSE06+rVV10": 6.33, "rev-vdW-DF2": 7.07, "RPBE": 6.04}, {"member": "two neighbouring empty S columns", "r²SCAN+rVV10": 4.87, "HSE06+rVV10": 4.65, "rev-vdW-DF2": 5.13, "RPBE": 4.07}, {"member": "a vacancy of one W and all its six S neighbours", "r²SCAN+rVV10": 7.01, "HSE06+rVV10": 6.41, "rev-vdW-DF2": 7.47, "RPBE": 6.45}], "agreement": {"margin": 0.1, "all methods": {"on_each_member's_sign": {"agree": 9, "disagree": 0}, "on_each_pair's_order": {"agree": 32, "disagree": 0, "too_close_to_tell": 4}}, "HSE06+rVV10 against r²SCAN+rVV10": {"on_each_member's_sign": {"agree": 9, "disagree": 0}, "on_each_pair's_order": {"agree": 32, "disagree": 0, "too_close_to_tell": 4}, "mean_difference": -0.26, "mean_absolute_difference_as_percent_of_the_mean_size": 5.3, "mean_absolute_difference_in_changes_between_members_as_percent_of_their_mean_size": 8.7}, "rev-vdW-DF2 against r²SCAN+rVV10": {"on_each_member's_sign": {"agree": 9, "disagree": 0}, "on_each_pair's_order": {"agree": 33, "disagree": 0, "too_close_to_tell": 3}, "mean_difference": 0.279, "mean_absolute_difference_as_percent_of_the_mean_size": 5.3, "mean_absolute_difference_in_changes_between_members_as_percent_of_their_mean_size": 5.0}, "RPBE against r²SCAN+rVV10": {"on_each_member's_sign": {"agree": 9, "disagree": 0}, "on_each_pair's_order": {"agree": 33, "disagree": 0, "too_close_to_tell": 3}, "mean_difference": -0.773, "mean_absolute_difference_as_percent_of_the_mean_size": 14.8, "mean_absolute_difference_in_changes_between_members_as_percent_of_their_mean_size": 9.1}}}]}